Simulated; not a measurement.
{"formula": "La2IrAu3Al4", "space_group": "P-4m2", "property": "Mössbauer parameters", "of": {"nucleus": "197Au"}, "method": {"name": "r²SCAN", "program": "dft", "known_error": "Those of linear gold(I) were 11 to 38% too small, and those of square-planar gold(III) up to 1.9 mm/s off, most of all where the measured one is near zero."}, "notes": ["Spin–orbit coupling is left out, which can move the gradients at and beside Ir and Au. In our tests it moved some heavy elements' by next to nothing, and Bi's in Bi₂Se₃ by over half.", "The line was fitted to shifts from −1.47 to +2.45 mm/s, so one outside that range may be further off."], "caution": "Some of these results are doubtful; see the notes after them.", "values": {"sites": {"Au1": {"isomer_shift_mm_per_s": null, "quadrupole_splitting_mm_per_s": 0.58, "Vzz_1e21_V_per_m2": 5.48, "asymmetry": 0, "Vzz_axis": "along c"}, "Au2": {"isomer_shift_mm_per_s": null, "quadrupole_splitting_mm_per_s": 0.5, "Vzz_1e21_V_per_m2": 4.27, "asymmetry": 0.79, "Vzz_axis": "along c (towards a neighbouring Al)"}}}, "structure": {"cell": {"a": 4.388, "c": 10.514}, "sites": [["La", "2g", 0, 0.5, 0.2469], ["Ir", "1a", 0, 0, 0], ["Au", "1b", 0.5, 0.5, 0], ["Au", "2g", 0, 0.5, 0.6341], ["Al", "1c", 0.5, 0.5, 0.5], ["Al", "1d", 0, 0, 0.5], ["Al", "2g", 0, 0.5, 0.8785]], "relaxed_in": "r²SCAN", "starting_structure": "a calculated one from the Alexandria database"}, "ground_state": {"method": "r²SCAN", "program": "dft", "energy_above_hull_meV_per_atom": 45, "magnetic_order": "none"}, "notes_on_the_results": {"notes": ["The parameters are for atoms at rest. Velocities are for the γ ray of 77.3 keV. The splitting has the sign of eQVzz, for the ground level's tabulated quadrupole moment Q of +547 mb (Stone, IAEA, INDC(NDS)-0833, 2021). A site's number counts its element's sites in the structure's order.", "At Au1 the isomer shift comes out as +3.76 mm/s.", "At Au1, a coarser mesh of k-points changes the quadrupole splitting by 0.04 mm/s.", "At Au2 the isomer shift comes out as +5.52 mm/s.", "By Löwdin's projections in the DFT code, Au1's d orbitals hold 9.55 electrons, and dxy + dx²−y² − (dxz + dyz)/2 − dz² is 0.00, with z along the axis of Vzz; Au2's d orbitals hold 9.52 electrons, and dxy + dx²−y² − (dxz + dyz)/2 − dz² is −0.01, with z along the axis of Vzz. These counts move charge from anions to cations, so they compare only between sites with like neighbours, and to about 0.03 electron. A positive imbalance makes Vzz more positive, but uneven p orbitals, which aren't counted, often outweigh it.", "The isomer shift is against a source in Pt, from the density at the nucleus by a straight line that is fitted to the measured shifts of 12 sites. It misses those by nearly a fifth of their range, so the shift isn't given as a value."]}, "run_times": {"this_property": ["r²SCAN single point with electric field gradients (10 atoms, 1,960 k-points): 3.4 min on 4 vCPUs (Intel Xeon).", "r²SCAN single point with electric field gradients on a coarser k-mesh as a check (10 atoms, 968 k-points): 2.1 min on 4 vCPUs (Intel Xeon).", "r²SCAN single point (10 atoms, 432 k-points): 30 s on 4 vCPUs (AMD EPYC).", "Together these used 24 vCPU-minutes."]}}